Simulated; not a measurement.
{"formula": "Na3Ca2TaO6", "space_group": "Fddd", "property": "lattice thermal conductivity", "of": {"temperature_K": 600}, "method": {"name": "the phonons' Boltzmann equation with three-phonon, four-phonon and isotope scattering, and wave-like tunnelling between branches, on forces from r²SCAN", "program": "The DFT code, phono3py 4.13 and FourPhonon 1.3, with our own scripts for the force constants", "known_error": "In our test of r²SCAN near 300 K on 7 crystals with such strongly damped phonons, it was typically a factor of 1.4 from the measured value, and mostly too low."}, "notes": ["The conductivity is a mean over directions, for the perfect lattice as it is at 0 K, whether or not that survives to this temperature.", "The force constants were fitted to the forces in 58 randomly displaced supercells, with Born charges found by perturbation theory with r²SCAN.", "The strongest bonds set the cubic forces' share, which says little of a loosely held atom.", "The carriers' medians are weighted by the heat that each mode carries, and that of the free path needn't be the product of the other two. These medians follow whichever modes still carry the heat, so more scattering can raise them.", "Branches are counted from the lowest at each wavevector.", "The phonons' mesh has 300 wavevectors, and a listed mode's share of the heat is that of all its equivalent wavevectors together. The modes nearest Γ also stand for the longer waves that the mesh misses, so their shares, and those of the lowest frequencies, depend on the mesh.", "Tunnelling between branches is in the conductivity, and is left out of the shares of the heat and of the medians.", "An element's sites are numbered in the order in which the structure lists them.", "Wavevectors q are in the reciprocal axes of the conventional cell.", "The values leave out spin–orbit coupling.", "The remaining notes are on the crystal's structure and ground state.", "In a wide-gap oxide of Ti, V, Nb, Ta, Mo or W, the gap in r²SCAN is typically 0 to 15% below the measured edge of absorption, by our tests."], "caution": "Some of these results are doubtful; see the notes after them.", "structure": {"origin_choice": 2, "cell": {"a": 6.573, "b": 9.459, "c": 19.596}, "sites": [["Na", "8a", 0.125, 0.125, 0.125], ["Na", "16g", 0.125, 0.125, 0.2885], ["Ca", "16g", 0.125, 0.125, 0.4556], ["Ta", "8b", 0.125, 0.125, 0.625], ["O", "16f", 0.125, 0.4125, 0.125], ["O", "32h", 0.0907, 0.3712, 0.8014]], "relaxed_in": "r²SCAN", "starting_structure": "a measured one from the Crystallography Open Database"}, "values": {"conductivity_W_per_m_K": 2.3, "conductivity_by_axis_W_per_m_K": {"a": 2.3, "b": 2.3, "c": 2.2}, "isotopically_pure_conductivity_W_per_m_K": 2.3, "conductivity_in_100_nm_grains_W_per_m_K": 1.9, "conductivity_by_axis_within_one_100_nm_grain_W_per_m_K": {"a": 2.0, "b": 1.9, "c": 1.8}, "frequency_below_which_heat_is_carried_in_100_nm_grains_cm-1": {"50%": 73, "90%": 254}, "percent_of_heat_by_the_lowest_three_branches_in_100_nm_grains": 67, "lattice_thermal_diffusivity_mm2_per_s": 0.74, "isochoric_heat_capacity_MJ_per_m3_K": 3.09, "heat_carriers": {"median_free_path_nm": 20, "median_speed_km_per_s": 3.4, "median_lifetime_ps": 5.0, "percent_of_heat_capacity_that_carries_half_the_heat": 0.37}, "frequency_below_which_heat_is_carried_cm-1": {"50%": 57, "90%": 215}, "percent_of_heat_by_frequency_cm-1": {"0 to 50": 36, "50 to 100": 42, "100 to 150": 8, "150 to 200": 3, "200 to 250": 3, "250 to 300": 1, "300 to 350": 1, "350 to 400": 1, "over 400": 4}, "percent_of_heat_by_branch": {"1": 17, "2": 36, "3": 21, "4": 4, "5": 3, "6": 1, "7 to 72": 18}, "modes_that_carry_the_most_heat": [{"branch": 3, "at": "q = (0, 0, 1/3)", "equivalent_wavevectors": 2, "frequency_cm-1": 38, "speed_km_per_s": 6.5, "lifetime_ps": 21, "percent_of_heat": 5.3}, {"branch": 2, "at": "q = (0, 1/5, 0)", "equivalent_wavevectors": 2, "frequency_cm-1": 27, "speed_km_per_s": 3.8, "lifetime_ps": 36, "percent_of_heat": 4.2}, {"branch": 2, "at": "q = (0, 0, 1/3)", "equivalent_wavevectors": 2, "frequency_cm-1": 21, "speed_km_per_s": 3.7, "lifetime_ps": 49, "percent_of_heat": 4.1}, {"branch": 2, "at": "q = (1/5, 0, 1/3)", "equivalent_wavevectors": 4, "frequency_cm-1": 44, "speed_km_per_s": 3.7, "lifetime_ps": 14, "percent_of_heat": 3.7}, {"branch": 1, "at": "q = (0, 1/5, 0)", "equivalent_wavevectors": 2, "frequency_cm-1": 26, "speed_km_per_s": 3.6, "lifetime_ps": 32, "percent_of_heat": 3.6}, {"branch": 3, "at": "q = (1/5, 1/5, 1/3)", "equivalent_wavevectors": 8, "frequency_cm-1": 78, "speed_km_per_s": 5.1, "lifetime_ps": 3.7, "percent_of_heat": 3.0}, {"branch": 2, "at": "q = (1/5, 0, 0)", "equivalent_wavevectors": 2, "frequency_cm-1": 39, "speed_km_per_s": 3.8, "lifetime_ps": 16, "percent_of_heat": 2.9}, {"branch": 3, "at": "q = (0, 1/5, 1/3)", "equivalent_wavevectors": 4, "frequency_cm-1": 55, "speed_km_per_s": 5.9, "lifetime_ps": 5.9, "percent_of_heat": 2.9}], "heat_capacity_weighted_anharmonic_linewidth_percent_of_frequency": 5.2, "that_linewidth_without_four_phonon_scattering_percent": 3.1, "cubic_forces_at_classical_thermal_displacements_percent_of_harmonic": 24, "four_phonon_percent_of_heat_carrying_phonons_scattering": 14, "tunnelling_percent_of_conductivity": 24}, "ground_state": {"method": "r²SCAN", "program": "dft", "energy_above_hull_meV_per_atom": 0, "magnetic_order": "none"}, "notes_on_the_results": {"notes": ["The conductivity would be 21% higher without four-phonon scattering, and 3% higher in the relaxation-time approximation.", "Our own correction for the longest sound waves, which phono3py's mesh samples poorly, gives 13% of the conductivity.", "The grains' walls are taken to scatter every phonon. The conductivity in grains includes 0.55 W/(m K) of tunnelling, which was calculated again with the walls' scattering added to the modes' widths. The values by axis within one grain include tunnelling.", "Tunnelling isn't calculated again for the mean values without four-phonon scattering and with one isotope of each element, but is held at 0.55 W/(m K).", "By the fitted force constants, the lowest optical mode at Γ is 85 cm⁻¹, moving the atoms mostly along a, with 66% of its kinetic energy on Ta, 16% on O and 13% on Na; and the lowest mode of the waves that double the cell, at the zone-boundary point q = (0, 0, 1), is 52 cm⁻¹, moving the atoms mostly along a, with 50% of its kinetic energy on Ta, 21% on O (13% on O2), 15% on Na (10% on Na2) and 14% on Ca. A mode can be low because its atoms are heavy, so these shares needn't show which atom is held most loosely.", "At 600 K its phonons are strongly damped. Heat then also shifts their frequencies, which is left out, and can change the value by a third or more.", "A separate calculation of its harmonic spectrum, by frozen waves, found no imaginary mode at its own wavevectors."]}, "run_times": {"this_property": ["Drawing of randomly displaced supercells: 3 s on 4 vCPUs (AMD EPYC).", "r²SCAN single point, 58 runs: from 9 s (72 atoms, 4 k-points) to 39 s (120 atoms, 6 k-points) on 16 vCPUs, summing to 19 min.", "r²SCAN single point, 4 runs: from 20 s (72 atoms, 3 k-points) to 27 s (96 atoms, 2 k-points) on 4 vCPUs (AMD EPYC), summing to 93 s.", "r²SCAN DFPT permittivity and Born charges with their ground state (24 atoms, 32 k-points, further k-points of its own for the field's response): 21 s on 16 vCPUs (AMD EPYC).", "phono3py and FourPhonon, phonon Boltzmann transport with three-phonon scattering and randomly sampled four-phonon processes, after a fit of force constants to given forces (24 atoms, 300 three-phonon q-points): 5.4 min on 16 vCPUs (Intel Xeon).", "Together these used 6.8 vCPU-hours."]}}